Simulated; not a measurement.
{"property": "formation energy and charge levels of a defect in a 2D semiconductor or insulator", "host": "monolayer WS₂ (2H) under 4% biaxial tension", "formula": "WS2", "defect": "Sb on a site of S", "symbol": "Sb_S", "series": ["Atoms on a site of S, in monolayer WS₂ under 4% biaxial tension, with what is put in changing", "Sb_S in monolayer WS₂, with the biaxial strain changing"], "method": "Plane-wave PAW DFT in our DFT code, on a free-standing monolayer that repeats only in its plane, with no symmetry and no vibrations. r²SCAN+rVV10 made 62 rough relaxations in a cell of 48 sites at one k-point, from different sites, remade bonds, random moves and net spins, and from the lowest neutral shapes among 120 relaxations in a learned potential. The search had no starts from the learned potential PET-MAD. In 3,051 other cases its starts gave a neutral form over 0.1 eV (4% of a typical gap) below the other first starts' in 1.0%, and such a form of another defect in 2.4%. That test covered only neutral states. r²SCAN+rVV10 relaxed the lowest few at each charge in the main cell of 108 sites at Γ, and HSE06, which has no dispersion here, relaxed the lowest few of those, and each charge's shape at the next. r²SCAN+rVV10 also tried HSE06's lowest. rev-vdW-DF2 relaxed only r²SCAN+rVV10's lowest, or failing that HSE06's. Each of these three functionals has its own lattice, which is strained and held. Forces were brought under 0.025 eV/Å. The charges from −2 to +2 were tried. The screened hybrid is a single point on HSE06's structure. It is r²SCAN with a share of exact exchange that follows the sheet's calculated screening, from 6% at short range to 100% at long range. Spin–orbit coupling is only in the values that name it, which are single points with any moment along the normal. Each listed charge's lowest state in the main cell was tested by our DFT code's search for lower electronic states. A charged cell is corrected to a lone defect by our own form of the dielectric-slab correction (after Komsa and others, Phys. Rev. X 4, 031044), with r²SCAN+rVV10's static polarisabilities and the far atoms' potentials.", "lab_check_and_known_error": "This kind missed its lab check for levels, sites and ionisation energies, and passed it for the type of doping. The levels were measured by tunnelling in Mo and W dichalcogenides on substrates, while these sheets are free, and are themselves uncertain by 0.1 to 0.35 eV. With spin–orbit shifts added, HSE06's one-electron levels missed 21 measured depths by 0.30 eV on average (14% of the gap, against a mark of 10%), mostly by being shallower, and ordered 87% of clearly different pairs rightly. Its charge transition levels missed 12 by 0.29 eV (15%), the screened hybrid's by 0.27 (14%), and both ordered only 55% rightly. HSE06 had the measured type of doping in 24 of 26 cases, and the site, shape or spin in 10 of 14, some of them measured on thicker crystals, and two hosts' ionisation energies missed by 3% on average. Before doubtful measurements were set aside those were 25 of 29, 10 of 15 and, for three hosts, 6%. No formation energy was checked against a measurement. In r²SCAN+rVV10, and mostly in Mo and W dichalcogenides, a cell about twice as large moved formation energies and levels by 0.02 eV on average (under 1% of the mean energy or gap), though a shallow carrier's can move by 0.2. In that functional VASP repeated 49 formation energies to 0.02 eV on average (0.7% of their mean size), and 99 levels to under 0.01 eV (0.3% of the gap). In 59 cases from across this kind, a search with three times the starts found an HSE06 state that was over 0.1 eV lower (4% of a typical gap) at 10 of 195 charges, by up to 0.85 eV, though at none in a Mo or W dichalcogenide.", "definitions": "A defect counts as named while its guests stay near their sites and no other atom leaves its own by most of a bond. Other defects of the same atoms, such as swaps, weren't searched in full. Charge transition levels are thermodynamic, between the lowest shapes and spins found at each charge, and include the weakly screened energy of charging a sheet in vacuum. Of the band gaps, only the screened hybrid's and G₀W₀'s have that energy too, so a level just beyond another method's edge (a negative depth) can be inside a free sheet's gap. The screened hybrid's depths can be a few tenths of an eV too large, as its gap is mostly wider than G₀W₀'s and lacks spin–orbit coupling. A substrate or a dielectric would narrow the gap, and make donors and acceptors shallower. A carrier spreads over the cell if its mean weight on the outer half of the atoms is over 60% of that on all. A charge that is only such a carrier isn't counted, and a method that doesn't hold a charge has no value for its levels. A defect that is positive at mid-gap acts as a donor, and one that is negative as an acceptor, while a neutral one may still be a deep trap. There two charges are given where a level lies within 0.1 eV, and a neutral defect's spread carrier counts as given up. The screening length is 2π times the in-plane polarisability. One-electron levels are Kohn–Sham eigenvalues above that method's valence band, aligned by the far atoms with no charge correction. They're among the ten bands on either side of the last filled one, less those that spread over the cell. Without spin or spin–orbit coupling each holds two electrons. HSE06's solid reservoirs have r²SCAN+rVV10's cells, which are scaled to its own minimum unless they hold layers, chains or molecules. In a limit that is rich in one of the host's elements, the monolayer sets the other's, and no further compound is considered. A method in which the monolayer is unstable against its elements has no such limits. Heights count from the bent sheet, and nearest atoms are in Å from the defect's middle, with z along the normal. Moments are Hirshfeld's. A small v is a vacancy.", "notes": ["At the charge +2, r²SCAN+rVV10 didn't hold a further hole at the defect.", "At the charge +1, r²SCAN+rVV10 didn't hold a further hole at the defect.", "At the charge -2, r²SCAN+rVV10 didn't hold a further electron at the defect."], "host_values": {"lattice_constants_Å": {"HSE06": [3.285], "r²SCAN+rVV10": [3.297], "rev-vdW-DF2": [3.3]}, "bonds_in_HSE06_Å": {"W–S": [2.43]}, "band_gap_eV": {"HSE06": 1.38, "screened hybrid": 1.91, "r²SCAN+rVV10": 1.02, "rev-vdW-DF2": 1.01, "r²SCAN+rVV10 with spin–orbit coupling": 0.99}, "valence_band_from_the_vacuum_eV": {"HSE06": -5.89, "screened hybrid": -6.17, "r²SCAN+rVV10": -5.69, "rev-vdW-DF2": -5.74, "r²SCAN+rVV10 with spin–orbit coupling": -5.67}, "static_screening_length_in_r²SCAN+rVV10_Å": 41.2, "formation_energy_eV_per_formula_unit": {"HSE06": -2.58, "r²SCAN+rVV10": -2.39, "rev-vdW-DF2": -2.34}}, "formation_energy_when_neutral_eV": {"caution": "Some of these results are doubtful; see the notes after them.", "from solid Sb (R-3m) and α-S": {"HSE06": 2.53, "r²SCAN+rVV10": 2.44, "rev-vdW-DF2": 2.36}, "on the two limits": "They are lower bounds, since a guest's own compounds with the host's elements may form first, which can raise them by several eV.", "W-rich, with Sb from solid Sb (R-3m)": {"HSE06": 1.24, "r²SCAN+rVV10": 1.24, "rev-vdW-DF2": 1.19}, "S-rich, with Sb from solid Sb (R-3m)": {"HSE06": 2.53, "r²SCAN+rVV10": 2.44, "rev-vdW-DF2": 2.36}, "notes_on_the_results": {"caution": ["A carrier spreads over the cell, so this value depends on the cell's size. In r²SCAN+rVV10 it moves by +0.07 eV from Γ to the zone's boundary."]}}, "charge_with_the_Fermi_level_at_mid_gap": {"HSE06": "-1", "screened hybrid": "-1", "r²SCAN+rVV10": "-1", "rev-vdW-DF2": "-1"}, "charges_stable_within_the_gap": {"HSE06": [0, -1], "screened hybrid": [0, -1]}, "charge_transition_levels": [{"transition": "(0/-1)", "caution": "Some of these results are doubtful; see the notes after them.", "from_the_vacuum_eV": {"HSE06": -5.41, "screened hybrid": -5.39, "r²SCAN+rVV10": -5.27, "rev-vdW-DF2": -5.33, "r²SCAN+rVV10 with spin–orbit coupling": -5.25}, "above_the_valence_band_eV": {"HSE06": 0.47, "screened hybrid": 0.77, "r²SCAN+rVV10": 0.42, "rev-vdW-DF2": 0.41, "r²SCAN+rVV10 with spin–orbit coupling": 0.42}, "below_the_conduction_band_eV": {"HSE06": 0.9, "screened hybrid": 1.13, "r²SCAN+rVV10": 0.6, "rev-vdW-DF2": 0.6, "r²SCAN+rVV10 with spin–orbit coupling": 0.56}, "notes_on_the_results": {"caution": ["A carrier spreads over the cell, so this is a shallow, band-like level whose depth is mostly set by the cell's size, above all in the screened hybrid. In r²SCAN+rVV10 it moves by -0.07 eV from Γ to the zone's boundary."]}}], "agreement_of_the_methods": "HSE06, r²SCAN+rVV10 and rev-vdW-DF2 agree on the sign of the formation energy from the elements, and span 0.17 eV, or 7% of the largest. HSE06, screened hybrid, r²SCAN+rVV10 and rev-vdW-DF2 agree on its charge at mid-gap. From the vacuum, the 4 functionals' (0/-1) levels span 0.14 eV, or 10% of HSE06's gap.", "states": [{"charge": 0, "method": "HSE06", "net_spin_μB": 1, "structure": "One Sb lies 0.45 Å outwards from a site of S, with 3 W at 2.77 Å.", "largest_moments_μB": ["W 0.06", "W 0.06", "W 0.06"], "Bader_charges_e": ["Sb +0.06"], "holes_spread_over_the_cell": 1, "one_electron_levels_in_the_gap_eV": {"HSE06": [], "r²SCAN+rVV10 with spin–orbit coupling": []}, "nearest_atoms": ["Sb 0.00 0.00 2.00", "W -1.69 0.98 0.03", "W 0.00 -1.95 0.03", "W 1.69 0.98 0.03", "S 0.00 0.00 -1.39", "S -1.66 2.88 1.53", "S -3.32 0.00 1.53", "S -1.66 -2.88 1.53", "S 1.66 -2.88 1.53", "S 3.32 0.00 1.53", "S 1.66 2.88 1.53"]}, {"charge": -1, "method": "HSE06", "net_spin_μB": 0, "structure": "One Sb lies 0.45 Å outwards from a site of S, with 3 W at 2.76 Å.", "Bader_charges_e": ["Sb +0.02"], "one_electron_levels_in_the_gap_eV": {"HSE06": [], "r²SCAN+rVV10 with spin–orbit coupling": []}, "charge_correction_eV": 0.72, "nearest_atoms": ["Sb 0.00 0.00 2.00", "W 0.00 -1.95 0.04", "W -1.69 0.97 0.04", "W 1.69 0.98 0.04", "S 0.00 0.00 -1.40", "S -1.66 2.87 1.54", "S 1.66 -2.88 1.54", "S 3.32 0.00 1.54", "S 1.66 2.87 1.54", "S -3.32 0.00 1.54", "S -1.66 -2.88 1.54"]}], "run_times": ["r²SCAN+rVV10 single point in our DFT code (48 atoms): 14 s on 4 vCPUs (AMD EPYC).", "r²SCAN+rVV10 rough relaxations of the search, up to eight in turn, in our DFT code, 15 runs (48 atoms): 54 to 1,517 s each on 4 vCPUs (AMD EPYC 9755).", "relaxations with a learned potential, and not DFT (48 atoms): 2 s on one shared H100.", "r²SCAN+rVV10 single point in our DFT code, 4 runs (108 atoms): 31 to 105 s each on 16 vCPUs (AMD EPYC, AMD EPYC 9755, Intel Xeon).", "r²SCAN+rVV10 relaxation in our DFT code, 7 runs (108 atoms): 61 to 189 s each on 16 vCPUs (AMD EPYC 9755, Intel Xeon 6975P-C).", "HSE06 single point in our DFT code (108 atoms): 100 s on 16 vCPUs (AMD EPYC).", "HSE06 relaxation in our DFT code, 2 runs (108 atoms): 13 to 30 s each on one H100.", "HSE06 search for a lower electronic state in our DFT code, 2 runs (108 atoms): 34 to 39 s each on one H100.", "r²SCAN+rVV10 search for a lower electronic state in our DFT code, 2 runs (108 atoms): 305 to 464 s each on 16 vCPUs (AMD EPYC 9755, Intel Xeon 6975P-C).", "screened hybrid single point in our DFT code (108 atoms): 735 s on 16 vCPUs (AMD EPYC).", "screened hybrid single point with a search for a lower electronic state in our DFT code, 2 runs (108 atoms): 31 to 80 s each on one H100.", "rev-vdW-DF2 single point in our DFT code (108 atoms): 43 s on 16 vCPUs (Intel Xeon).", "rev-vdW-DF2 relaxation with a search for a lower electronic state in our DFT code, 2 runs (108 atoms): 86 to 236 s each on 16 vCPUs (AMD EPYC 9755).", "r²SCAN+rVV10 spin–orbit single point in our DFT code (108 atoms): 14 s on one H100.", "r²SCAN+rVV10 spin–orbit single point with a search for a lower electronic state in our DFT code, 2 runs (108 atoms): 15 to 31 s each on one H100."]}